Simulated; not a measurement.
{"formula": "Ir2SnGe", "space_group": "Pmmn", "property": "Mössbauer parameters", "of": {"nucleus": "193Ir"}, "method": {"name": "r²SCAN", "program": "dft", "known_error": "These runs use's own PAW data, which differ from the ground state's."}, "notes": ["Spin–orbit coupling is left out, which can move the gradients at and beside Ir and Sn. In our tests it moved some heavy elements' by next to nothing, and Bi's in Bi₂Se₃ by over half."], "structure": {"origin_choice": 2, "cell": {"a": 3.84, "b": 5.647, "c": 6.466}, "sites": [["Ir", "4e", 0.25, 0.5012, 0.2112], ["Sn", "2a", 0.25, 0.25, 0.5758], ["Ge", "2b", 0.25, 0.75, 0.8939]], "relaxed_in": "r²SCAN", "starting_structure": "a calculated one from the Open Quantum Materials Database"}, "values": {"sites": {"Ir": {"isomer_shift_mm_per_s": -0.44, "quadrupole_splitting_mm_per_s": -3.9, "Vzz_1e21_V_per_m2": -25.1, "asymmetry": 0.25, "Vzz_axis": "along b"}}}, "ground_state": {"method": "r²SCAN", "program": "dft", "energy_above_hull_meV_per_atom": 8, "magnetic_order": "none"}, "notes_on_the_results": {"notes": ["The parameters are for atoms at rest. Velocities are for the γ ray of 73 keV. The splitting has the sign of eQVzz, for the ground level's tabulated quadrupole moment Q of +751 mb (Stone, IAEA, INDC(NDS)-0833, 2021).", "By Löwdin's projections in the DFT code, Ir's d orbitals hold 8.17 electrons, and dxy + dx²−y² − (dxz + dyz)/2 − dz² is +0.14, with z along the axis of Vzz. These counts move charge from anions to cations, so they compare only between sites with like neighbours, and to about 0.03 electron. A positive imbalance makes Vzz more positive, but uneven p orbitals, which aren't counted, often outweigh it.", "The isomer shift is against Ir metal, from the density at the nucleus by a straight line that is fitted to the measured shifts of 7 sites. So few sites make the known error itself unsure, and five of them are complex ions, which we calculated in salts of our own choice.", "The remaining notes are on the crystal's structure and ground state.", "The crystal's relaxation began in space group P2_1/m with 8 atoms in the primitive cell, and ended within 0.03 Å of the higher symmetry of space group Pmmn.", "The crystal lies 8 meV per atom above another structure of this formula, one built by analogy with a form of Rh₂SnGe, in space group P2_1/c."]}, "run_times": {"this_property": ["r²SCAN single point with electric field gradients (8 atoms, 2,700 k-points): 86 s on 16 vCPUs (Intel Xeon).", "r²SCAN single point with electric field gradients on a coarser k-mesh as a check (8 atoms, 1,320 k-points): 70 s on 4 vCPUs (Intel Xeon).", "r²SCAN single point (8 atoms, 648 k-points): 14 s on 16 vCPUs (AMD EPYC).", "Together these used 31 vCPU-minutes."]}}